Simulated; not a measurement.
{"material": "amorphous Si₈₆Al₉P₅ oxide", "family": "silicate glasses and oxynitrides", "design": {"base": "Si", "second": "Al", "second_percent": 9, "third": "P", "third_percent": 5, "fourth": null, "fourth_percent": 0, "nitrogen": 0}, "nominal_atomic_percent": {"Al": 3.02, "O": 66.44, "P": 1.68, "Si": 28.86}, "method": "One cell of this glass, which learned potentials quenched from the melt and DFT then relaxed. One cell's values scatter about the glass's. Springs kept the hot anions from pairing. So fast a quench leaves more disorder than a real glass has, and the composition may really crystallise or unmix. VASP then calculated the cells in r²SCAN+rVV10 at one k-point, without spin. A cell counts as relaxed if no force is over 0.15 eV/Å. A learned potential proposes how the ions follow a strain or a field, and directions in which it slides are pinned. That can leave one cell's modulus a fifth too high. The moduli are Voigt's averages, an upper bound. Neighbours are counted within 1.32 times the cation's usual distance to its three nearest anions, and their means are over the cations. The mean bond length averages each kind of bond's median. The formation energy is from the elements' crystals and molecules, whose runs had their own cutoff and k-meshes, with no correction. The electrons' responses are plain r²SCAN's. The spectrum is of independent electrons on a finer mesh, with the empty bands raised by HSE06's shift. Tauc's line is fitted where α is 30,000 to 200,000 per cm, and no gap is given where it ends well below the cells' lowest transitions. The index is at 633 nm, from ε∞ in a finite field, with that spectrum's dispersion.", "check_against_measurements": {"summary": "Against measurements on dense films and bulk glasses of oxides and oxynitrides, this method's mean error, and its root-mean-square error in a change, were: density 1% low and 5% (45 cases); Young's modulus 18% low and 21% (29 cases); index 1% high and 3% (34 cases); dielectric constant κ 3% low and 37% (76 cases); Tauc gap 13% low and 23% (31 cases, and 1 with no value). Over amorphous materials of all sorts, they were 1% high and 2% for 50 bond lengths, and 1% high and 13% for 53 coordination numbers. No formation energy or thermal conductivity was compared.", "properties": {"density": {"bar": "met", "least_change_taken_as_resolved": "12%"}, "Young's modulus": {"bar": "missed, with an error in a change of 21% (23% among films), against a bar of 11% and 64% for predicting no change", "least_change_taken_as_resolved": "26%"}, "refractive index": {"bar": "missed, with an error in a change of 4.1% among films, against a bar of 3.5% and 19% for predicting no change", "least_change_taken_as_resolved": "7%"}, "dielectric constant κ": {"bar": "missed, with an error in a change of 37% (45% among films), against a bar of 15% and 90% for predicting no change", "least_change_taken_as_resolved": "57%"}, "Tauc gap": {"bar": "missed, with an error in a change of 23%, against a bar of 9% and 39% for predicting no change", "least_change_taken_as_resolved": "26%"}, "mean bond length": {"bar": "missed, with an error in a change of 2.7% among films, against a bar of 2% and 22% for predicting no change", "least_change_taken_as_resolved": "4%"}, "mean coordination number": {"bar": "missed, with an error in a change of 13% (15% among films), against a bar of 10% and 69% for predicting no change", "least_change_taken_as_resolved": "17%"}}}, "atoms_in_the_cell": {"Al": 3, "O": 65, "P": 1, "Si": 29}, "density_g_per_cm3": 2.283, "youngs_modulus_gpa": 69.288, "mean_coordination": 4.0, "mean_bond_length_angstrom": 1.625, "formation_energy_ev_per_atom": -2.959, "static_dielectric_constant": 4.089, "refractive_index": 1.479, "tauc_gap_ev": 7.431, "bulk_modulus_gpa": 35.398, "shear_modulus_gpa": 29.515, "electronic_dielectric_constant": 2.165, "hse06_gap_between_levels_at_gamma_ev": 6.227, "failures": [], "structure_from_the_learned_potential": {"cubic_cell_side_angstrom": 11.286, "positions_angstrom": {"Al": [[3.88, 0.071, 4.858], [6.915, 6.405, 2.579], [10.754, 0.598, 4.231]], "O": [[4.748, 6.967, 7.83], [3.729, 2.892, 1.194], [7.353, 0.292, 10.035], [3.02, 1.518, 4.473], [3.193, 10.878, 8.407], [8.34, 4.995, 10.963], [0.416, 6.871, 7.709], [5.797, 1.874, 0.088], [2.974, 10.282, 5.852], [3.383, 5.243, 2.243], [10.532, 4.904, 1.139], [4.112, 7.511, 2.969], [1.67, 7.298, 1.901], [5.26, 1.328, 8.838], [9.676, 7.216, 0.141], [11.131, 8.535, 9.709], [8.664, 4.757, 8.303], [0.211, 7.707, 5.3], [7.351, 7.633, 8.12], [1.124, 9.371, 7.586], [7.76, 8.808, 5.85], [7.898, 0.183, 1.337], [2.586, 9.742, 1.631], [6.358, 5.493, 9.318], [8.971, 6.494, 6.362], [9.386, 1.075, 3.349], [0.882, 0.722, 3.252], [2.77, 2.173, 8.468], [0.308, 2.275, 0.725], [6.228, 6.91, 1.099], [7.642, 1.792, 5.772], [9.416, 8.434, 3.84], [4.513, 9.931, 3.558], [8.518, 6.021, 2.194], [6.223, 5.335, 3.703], [4.322, 0.451, 1.813], [5.455, 0.594, 5.327], [2.584, 6.898, 6.222], [4.833, 7.998, 5.472], [0.491, 1.235, 9.367], [9.647, 1.009, 10.818], [3.753, 7.182, 0.381], [7.265, 2.979, 9.563], [5.562, 3.037, 4.891], [1.247, 0.631, 6.974], [0.67, 9.217, 3.322], [9.056, 9.728, 10.965], [0.077, 9.19, 0.838], [0.36, 2.464, 4.921], [5.663, 7.988, 10.035], [10.61, 10.389, 5.121], [4.621, 5.332, 5.758], [7.634, 10.418, 3.713], [7.131, 4.705, 6.144], [3.456, 0.902, 10.69], [5.141, 9.335, 0.984], [0.508, 3.128, 7.43], [9.763, 8.692, 7.541], [9.72, 3.985, 5.996], [6.657, 8.079, 3.579], [6.761, 1.509, 3.382], [1.798, 3.31, 2.932], [10.791, 3.519, 10.178], [0.774, 5.091, 5.691], [1.702, 4.44, 0.484]], "P": [[6.437, 1.723, 4.943]], "Si": [[8.49, 11.232, 11.136], [5.917, 4.618, 5.085], [2.641, 3.926, 1.711], [3.696, 0.979, 9.079], [7.671, 4.549, 9.565], [0.013, 3.691, 5.999], [9.221, 5.799, 0.788], [10.924, 1.902, 10.552], [2.138, 10.558, 7.185], [8.618, 4.937, 6.698], [4.107, 10.161, 1.894], [5.242, 7.84, 0.284], [5.019, 8.368, 3.946], [10.871, 8.939, 4.462], [1.233, 1.84, 8.051], [6.034, 6.999, 8.814], [11.251, 8.384, 8.128], [7.976, 0.51, 2.918], [7.96, 8.975, 4.27], [1.634, 1.992, 3.848], [10.272, 8.655, 11.06], [0.994, 6.616, 6.208], [4.322, 1.541, 0.614], [6.45, 1.635, 9.904], [4.175, 6.764, 6.342], [1.237, 8.87, 1.886], [3.191, 6.77, 1.837], [0.187, 3.894, 0.351], [8.468, 7.898, 6.996]]}}, "structure_relaxed_by_dft": {"cubic_cell_side_angstrom": 11.267, "positions_angstrom": {"Al": [[3.877, 0.06, 4.841], [6.905, 6.388, 2.589], [10.732, 0.616, 4.24]], "O": [[4.723, 6.947, 7.831], [3.732, 2.894, 1.192], [7.343, 0.288, 9.996], [3.014, 1.51, 4.463], [3.186, 10.861, 8.382], [8.331, 4.977, 10.96], [0.405, 6.844, 7.7], [5.798, 1.879, 0.073], [2.969, 10.246, 5.827], [3.373, 5.236, 2.254], [10.524, 4.881, 1.149], [4.1, 7.505, 2.972], [1.662, 7.291, 1.894], [5.255, 1.337, 8.805], [9.661, 7.198, 0.167], [11.114, 8.505, 9.707], [8.662, 4.78, 8.297], [0.191, 7.691, 5.295], [7.328, 7.619, 8.091], [1.12, 9.348, 7.578], [7.757, 8.814, 5.829], [7.873, 0.19, 1.322], [2.59, 9.734, 1.627], [6.349, 5.49, 9.318], [8.946, 6.492, 6.329], [9.37, 1.074, 3.338], [0.873, 0.709, 3.24], [2.766, 2.174, 8.435], [0.324, 2.259, 0.718], [6.236, 6.907, 1.107], [7.629, 1.78, 5.763], [9.407, 8.437, 3.808], [4.507, 9.917, 3.558], [8.508, 5.993, 2.219], [6.205, 5.327, 3.715], [4.331, 0.459, 1.814], [5.448, 0.586, 5.309], [2.566, 6.897, 6.209], [4.835, 7.973, 5.472], [0.5, 1.222, 9.342], [9.637, 0.997, 10.8], [3.76, 7.166, 0.387], [7.27, 2.977, 9.529], [5.549, 3.023, 4.897], [1.242, 0.624, 6.94], [0.7, 9.206, 3.338], [9.03, 9.699, 10.948], [0.065, 9.192, 0.857], [0.337, 2.443, 4.901], [5.664, 7.991, 10.018], [10.587, 10.381, 5.121], [4.586, 5.312, 5.757], [7.597, 10.404, 3.688], [7.099, 4.699, 6.163], [3.46, 0.904, 10.664], [5.146, 9.328, 0.983], [0.495, 3.115, 7.406], [9.746, 8.679, 7.535], [9.684, 3.974, 5.985], [6.649, 8.061, 3.572], [6.744, 1.52, 3.376], [1.783, 3.3, 2.919], [10.775, 3.507, 10.153], [0.765, 5.074, 5.667], [1.71, 4.429, 0.469]], "P": [[6.425, 1.715, 4.935]], "Si": [[8.47, 11.206, 11.106], [5.891, 4.605, 5.094], [2.638, 3.921, 1.708], [3.693, 0.981, 9.052], [7.666, 4.55, 9.554], [11.262, 3.679, 5.976], [9.21, 5.778, 0.809], [10.912, 1.887, 10.528], [2.132, 10.528, 7.16], [8.595, 4.94, 6.689], [4.11, 10.15, 1.894], [5.247, 7.831, 0.287], [5.014, 8.353, 3.949], [10.856, 8.934, 4.456], [1.229, 1.831, 8.021], [6.018, 6.992, 8.8], [11.231, 8.36, 8.123], [7.956, 0.518, 2.903], [7.949, 8.969, 4.248], [1.629, 1.98, 3.832], [10.253, 8.636, 11.055], [0.98, 6.599, 6.194], [4.327, 1.545, 0.612], [6.45, 1.637, 9.868], [4.154, 6.75, 6.34], [1.238, 8.866, 1.89], [3.182, 6.761, 1.84], [0.195, 3.88, 0.345], [8.451, 7.897, 6.978]]}}, "run_times": ["melt and quench on the learned potential PET-MAD-S 1.6 (with VASP's single points, to correct its pressure), 6 runs (98 to 101 atoms): 2,520 to 8,027 s each on 4 vCPUs (AMD EPYC, Intel Xeon).", "r²SCAN+rVV10 relaxation in VASP, 6 runs (98 to 101 atoms): 279 to 580 s each on 16 vCPUs (AMD EPYC, Intel Xeon).", "r²SCAN response to a field in VASP, 4 runs (98 to 101 atoms): 1,241 to 2,748 s each on 16 vCPUs (AMD EPYC).", "r²SCAN response to a field in VASP (again, by damped steps, as the Born charges had missed their sum rule), 3 runs (98 to 101 atoms): 1,092 to 2,382 s each on 16 vCPUs (AMD EPYC, Intel Xeon).", "r²SCAN+rVV10 force constants in VASP, 4 runs (98 to 101 atoms): 527 to 631 s each on 16 vCPUs (AMD EPYC, Intel Xeon).", "r²SCAN+rVV10 elastic constants in VASP, 6 runs (98 to 101 atoms): 435 to 1,315 s each on 16 vCPUs (AMD EPYC, Intel Xeon).", "HSE06 levels in VASP, 4 runs (98 to 101 atoms): 152 to 173 s each on 16 vCPUs (AMD EPYC, Intel Xeon).", "r²SCAN optical spectrum in VASP, 4 runs (98 to 101 atoms): 356 to 642 s each on 16 vCPUs (AMD EPYC)."]}